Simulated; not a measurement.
{"formula": "ZrNbSn", "space_group": "I4/mmm", "property": "optical response and colour of a metal", "method": {"name": "r²SCAN", "program": "dft", "known_error": "In our tests on 21 metals, its reflectance near 633 nm missed the measured one by 4 percentage points in the median, but by 19 to 28 in copper, TiN and AuAl₂, and in an earlier test by 38 in VN."}, "notes": ["The spectrum is that of independent particles, without local fields or spin–orbit coupling. The free electrons' damping isn't calculated, but taken as 0.1 eV. The transitions between bands are smeared by 0.1 eV, and their lifetimes, which would smooth peaks and dips, are left out.", "A reflectance is a flat surface's at normal incidence, and the colour is that of its mirror reflection in daylight. They and ε are means over polarisations. The film is free-standing and has that mean ε, and the sunlight is AM1.5G. The sphere is far smaller than the wavelength, and a value for a range is a mean over photon energy.", "The lowest plasmon is taken as the first energy at which ε₁ rises through zero with an ε₂ under 2, or under 5 if that zero is sharp. The strongest peak of energy loss can lie far higher. Over 8 eV ε₁ often grazes zero, so the plasmon can be many eV wide, and another zero could have counted. Its energy hasn't been tested against measurement."], "structure": {"cell": {"a": 4.051, "c": 15.545}, "sites": [["Zr", "4e", 0, 0, 0.1725], ["Nb", "4c", 0, 0.5, 0], ["Sn", "4e", 0, 0, 0.3631]], "relaxed_in": "r²SCAN", "starting_structure": "a calculated one from the Alexandria database"}, "values": {"unscreened_plasma_energy_of_free_electrons_eV": 3.84, "least_unscreened_plasma_energy_over_polarisations_eV": 3.38, "polarisation_of_plasmon_and_onset": "across c", "lowest_plasmon_eV": 16.61, "interband_onset_eV": null, "reflectance_percent": {"450 nm": 50, "550 nm": 53, "633 nm": 58, "650 nm": 58}, "permittivity_at_633_nm": {"ε1": -2.1, "ε2": 24}, "interband_ε2": {"0.5 eV": 46, "0.75 eV": 42, "1 eV": 30, "1.25 eV": 26, "1.5 eV": 26, "2 eV": 22, "3 eV": 14, "5 eV": 9.8}, "plasmonic_quality_−ε1/ε2_at_633_nm": 0.09, "colour_CIELAB": {"L*": 78, "a*": 2, "b*": 4, "C*": 4}, "sunlight_absorbed_by_an_opaque_piece_percent": 44, "daylight_through_a_10_nm_film_percent": 23, "width_of_hyperbolic_range_eV": 0.0, "absorption_of_a_small_sphere_in_water_um2_per_um3": {"400 to 700 nm": 15, "700 to 1350 nm": 4.9}, "mean_interband_ε2_from_800_to_2500_nm": 34}, "ground_state": {"method": "r²SCAN", "program": "dft", "energy_above_hull_meV_per_atom": 0, "magnetic_order": "none"}, "notes_on_the_results": {"notes": ["The free electrons' plasma energy is 3.84 eV (4.1 across c and 3.4 along c). The plasmon is given for light polarised across c, where the crystal conducts best. That polarisation's ε₁ first rises through zero at 1.18 eV, but with an ε₂ of 27 that is too damped to count as a plasmon. The lowest zero that is sharp, or has little loss, is the plasmon at 16.61 eV.", "Up to 8 eV, the mean ε₂ of the transitions between bands has a local peak of 10 at 6.0 eV. For light polarised across c, the ε₂ of the transitions between bands is already over 1 at 0.3 eV, the lowest energy that is looked at, so no onset is given. A clear window, in which it stays under 1 just above the plasmon, is looked for only where the plasmon lies under 5 eV.", "The absorption of a small sphere of it in water has no strong, clear peak between 0.5 and 5 eV, but rises to 51 μm² per μm³ by 5 eV. The sphere's plasmon needs ε₁ near −3.5 and a small ε₂.", "From 4.19 eV to 5.08 eV, ε₁ is negative for one polarisation and positive for another, and that is the widest of several such stretches. But to count as hyperbolic it has to be larger in size than ε₂ in both, and no such range is 0.05 eV wide. Within that stretch it comes nearest at 4.60 eV, where ε is −1.3 + 11i across c and 2.2 + 7.8i along c."]}, "run_times": {"this_property": ["r²SCAN single point with independent-particle optics (6 atoms, 512 k-points, 57 empty bands): 3.2 min on 4 vCPUs (Intel Xeon 6975P-C)."]}}